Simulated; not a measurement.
{"material": "amorphous Hf₃₅Sr₂₃Zr₂₂Al₂₀ oxide", "family": "amorphous high-κ oxides", "design": {"base": "Hf", "second": "Sr", "second_percent": 23, "third": "Zr", "third_percent": 22, "fourth": "Al", "fourth_percent": 20, "nitrogen": 0}, "nominal_atomic_percent": {"Al": 7.49, "Hf": 13.11, "O": 62.55, "Sr": 8.61, "Zr": 8.24}, "method": "The learned potential PET-MAD-S 1.6 cooled 6 melts of about 100 atoms (starting temperature 4200 to 4500 K) at 92 to 99 K/ps, with its pressure corrected to DFT's, to 45% of their starting temperature, and then to 300 K in a few ps. r²SCAN+rVV10 then relaxed each glass's atoms and volume at 0 K. Springs kept the hot anions from pairing. So fast a quench leaves more disorder than a real glass has, and the composition may really crystallise or unmix. VASP then calculated the cells in r²SCAN+rVV10 at one k-point, without spin. A cell counts as relaxed if no force is over 0.15 eV/Å. A learned potential proposes how the ions follow a strain or a field, and directions in which it slides are pinned. That can leave one cell's modulus a fifth too high. The moduli are Voigt's averages, an upper bound. Neighbours are counted within 1.32 times the cation's usual distance to its three nearest anions, and their means are over the cations. The mean bond length averages each kind of bond's median. The formation energy is from the elements' crystals and molecules, whose runs had their own cutoff and k-meshes, with no correction. The electrons' responses are plain r²SCAN's. The spectrum is of independent electrons on a finer mesh, with the empty bands raised by HSE06's shift. Tauc's line is fitted where α is 30,000 to 200,000 per cm, and no gap is given where it ends well below the cells' lowest transitions. The index is at 633 nm, from ε∞ in a finite field, with that spectrum's dispersion.", "check_against_measurements": {"summary": "Against measurements on dense films and bulk glasses of oxides and oxynitrides, this method's mean error, and its root-mean-square error in a change, were: density 1% low and 5% (45 cases); Young's modulus 18% low and 21% (29 cases); index 1% high and 3% (34 cases); dielectric constant κ 3% low and 37% (76 cases); Tauc gap 13% low and 23% (31 cases, and 1 with no value). Over amorphous materials of all sorts, they were 1% high and 2% for 50 bond lengths, and 1% high and 13% for 53 coordination numbers. No formation energy or thermal conductivity was compared.", "properties": {"density": {"bar": "met", "least_change_taken_as_resolved": "12%"}, "Young's modulus": {"bar": "missed, with an error in a change of 21% (23% among films), against a bar of 11% and 64% for predicting no change", "least_change_taken_as_resolved": "26%"}, "refractive index": {"bar": "missed, with an error in a change of 4.1% among films, against a bar of 3.5% and 19% for predicting no change", "least_change_taken_as_resolved": "7%"}, "dielectric constant κ": {"bar": "missed, with an error in a change of 37% (45% among films), against a bar of 15% and 90% for predicting no change", "least_change_taken_as_resolved": "57%"}, "Tauc gap": {"bar": "missed, with an error in a change of 23%, against a bar of 9% and 39% for predicting no change", "least_change_taken_as_resolved": "26%"}, "mean bond length": {"bar": "missed, with an error in a change of 2.7% among films, against a bar of 2% and 22% for predicting no change", "least_change_taken_as_resolved": "4%"}, "mean coordination number": {"bar": "missed, with an error in a change of 13% (15% among films), against a bar of 10% and 69% for predicting no change", "least_change_taken_as_resolved": "17%"}}}, "density_g_per_cm3": {"mean": 6.188, "standard_error": 0.048, "cells": 6}, "youngs_modulus_gpa": {"mean": 115.009, "standard_error": 3.727, "cells": 6}, "refractive_index": {"mean": 1.943, "standard_error": 0.008, "cells": 4}, "static_dielectric_constant": {"mean": 15.724, "standard_error": 0.375, "cells": 4}, "tauc_gap_ev": {"mean": 5.506, "standard_error": 0.044, "cells": 4}, "mean_coordination": {"mean": 6.04, "standard_error": 0.041, "cells": 6}, "mean_bond_length_angstrom": {"mean": 2.197, "standard_error": 0.008, "cells": 6}, "formation_energy_ev_per_atom": {"mean": -3.549, "standard_error": 0.006, "cells": 6}, "reuss_lower_bound_on_youngs_modulus_gpa": 105.91, "neighbours": {"Al": {"O": {"number": 4.283, "median_distance_angstrom": 1.776}}, "Hf": {"O": {"number": 6.139, "median_distance_angstrom": 2.094}}, "O": {"Al": {"number": 0.523, "median_distance_angstrom": 1.776}, "Hf": {"number": 1.286, "median_distance_angstrom": 2.094}, "Sr": {"number": 0.992, "median_distance_angstrom": 2.605}, "Zr": {"number": 0.82, "median_distance_angstrom": 2.131}}, "Sr": {"O": {"number": 7.192, "median_distance_angstrom": 2.605}}, "Zr": {"O": {"number": 6.306, "median_distance_angstrom": 2.131}}}, "spectrum": {"note": "Near and below the gap it includes the defect states that so fast a quench leaves.", "photon_energy_ev": [4.5, 5.0, 5.5, 6.0, 6.5, 7.0, 7.5, 8.0, 8.5], "epsilon_2": [0.0, 0.0, 0.032, 0.315, 1.125, 2.396, 3.552, 4.254, 4.523]}, "notes_on_the_results": {"remarks": ["HSE06's highest filled and lowest empty levels at Γ, which may be a defect's, lie 5.37, 5.33, 5.32, 5.55 eV apart in the cells. It puts the six levels on each side of the gap 1.12 eV further apart, on average, than r²SCAN does.", "Tauc's line is fitted to the cells' mean r²SCAN spectrum of independent electrons, raised by that much, where α is 30,000 to 200,000 cm⁻¹. α first reaches 10,000 cm⁻¹ at 5.70 eV and 100,000 cm⁻¹ at 6.35 eV.", "The cells' own indices are 1.960, 1.944, 1.922, 1.945, and those cells' mean density is 6.223 g/cm³."]}, "run_times": ["melt and quench on the learned potential PET-MAD-S 1.6 (with VASP's single points, to correct its pressure), 6 runs (99 to 104 atoms): 8,003 to 12,975 s each on 4 vCPUs (AMD EPYC).", "r²SCAN+rVV10 relaxation in VASP, 6 runs (99 to 104 atoms): 358 to 621 s each on 16 vCPUs (AMD EPYC).", "r²SCAN response to a field in VASP, 4 runs (99 to 101 atoms): 1,465 to 3,751 s each on 16 vCPUs (AMD EPYC).", "r²SCAN+rVV10 force constants in VASP, 4 runs (99 to 101 atoms): 785 to 1,012 s each on 16 vCPUs (AMD EPYC).", "r²SCAN+rVV10 elastic constants in VASP, 6 runs (99 to 104 atoms): 895 to 2,271 s each on 16 vCPUs (AMD EPYC).", "HSE06 levels in VASP, 4 runs (99 to 101 atoms): 174 to 330 s each on 16 vCPUs (AMD EPYC, Intel Xeon).", "r²SCAN optical spectrum in VASP, 4 runs (99 to 101 atoms): 760 to 1,365 s each on 16 vCPUs (AMD EPYC)."]}